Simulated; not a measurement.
{"series": "A molecule parts over two of the surface's atoms (the etchant: HF; the proton's relay: HF; the atoms to which its halves are drawn: a cation and NH₂)", "what_changes": "the surface and its site", "about": "These values are gathered from the members' own records, and the series may have further members that aren't given here. A pair of members is compared in the methods that have both. The methods disagree on it if two put it in opposite orders, each by more than any stated margin, and it's otherwise too close to tell if one is within that margin. Signs are counted likewise. A percentage is null where the mean size is within the margin. Agreement between methods doesn't show that they're right.", "quantities": [{"quantity": "the reaction energy, in eV", "methods_and_checks": ["Plane-wave PAW DFT on slabs in the DFT code, with no zero-point terms. A learned potential proposed the structures, r²SCAN+rVV10 converged them, and any other method is a single point on those. This sort of step hasn't been checked against measurements. Where 17 saddles from the same search were set against experiments, mostly for small molecules on silicon and metals, r²SCAN+rVV10's energy from the gas was off by 0.38 eV on average (70% of their mean size), and too low in 16. RPBE has no dispersion term, so can put a state that dispersion binds, as it does a large adsorbed molecule, far too high. The methods' agreement is therefore also counted without it."], "members": [{"member": "GaN(0001), with NH₂ on three in four of the top Ga atoms and NH₃ on the rest; Ga and NH₂", "note": "Its own record lists a doubt.", "r²SCAN+rVV10": -1.29, "HSE06-D3(BJ)": -1.15, "rev-vdW-DF2": -1.25, "RPBE": -1.54, "ωB97M-V": -1.24}, {"member": "aminated monoclinic HfO₂(001), with 3.8 bridging NH₂ and 3.8 bridging OH per nm²; Hf and NH₂", "note": "It's to the lowest product found. The first search's product gives -0.30 eV in r²SCAN+rVV10.", "r²SCAN+rVV10": -1.1, "HSE06-D3(BJ)": -0.94, "rev-vdW-DF2": -1.03, "RPBE": -1.26, "ωB97M-V": -1.06}], "agreement": {"margin": 0.03, "all methods but RPBE": {"on_each_member's_sign": {"agree": 2, "disagree": 0}, "on_each_pair's_order": {"agree": 1, "disagree": 0}}, "all methods": {"on_each_member's_sign": {"agree": 2, "disagree": 0}, "on_each_pair's_order": {"agree": 1, "disagree": 0}}, "HSE06-D3(BJ) against r²SCAN+rVV10": {"on_each_member's_sign": {"agree": 2, "disagree": 0}, "on_each_pair's_order": {"agree": 1, "disagree": 0}, "mean_difference": 0.15, "mean_absolute_difference_as_percent_of_the_mean_size": 12.6, "mean_absolute_difference_in_changes_between_members_as_percent_of_their_mean_size": 10.5}, "rev-vdW-DF2 against r²SCAN+rVV10": {"on_each_member's_sign": {"agree": 2, "disagree": 0}, "on_each_pair's_order": {"agree": 1, "disagree": 0}, "mean_difference": 0.055, "mean_absolute_difference_as_percent_of_the_mean_size": 4.6, "mean_absolute_difference_in_changes_between_members_as_percent_of_their_mean_size": 15.8}, "ωB97M-V against r²SCAN+rVV10": {"on_each_member's_sign": {"agree": 2, "disagree": 0}, "on_each_pair's_order": {"agree": 1, "disagree": 0}, "mean_difference": 0.045, "mean_absolute_difference_as_percent_of_the_mean_size": 3.8, "mean_absolute_difference_in_changes_between_members_as_percent_of_their_mean_size": 5.3}, "RPBE against r²SCAN+rVV10": {"on_each_member's_sign": {"agree": 2, "disagree": 0}, "on_each_pair's_order": {"agree": 1, "disagree": 0}, "mean_difference": -0.205, "mean_absolute_difference_as_percent_of_the_mean_size": 17.2, "mean_absolute_difference_in_changes_between_members_as_percent_of_their_mean_size": 47.4}}}]}